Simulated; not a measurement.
{"series": "A molecule breaks one of a surface atom's bonds (the proton's relay: none; the surface: α-cristobalite SiO₂(101) with 4.9 single silanols per nm²; the site: 1; the bond: to *O (a back bond); the atom's end groups: F₃; the atom's bonds to the solid: 1; the earlier steps: 2 × HF)", "what_changes": "the etchant", "about": "These values are gathered from the members' own records, and the series may have further members that aren't given here. A pair of members is compared in the methods that have both. The methods disagree on it if two put it in opposite orders, each by more than any stated margin, and it's otherwise too close to tell if one is within that margin. Signs are counted likewise. A percentage is null where the mean size is within the margin. Agreement between methods doesn't show that they're right.", "quantities": [{"quantity": "the barrier from the lowest earlier minimum on the surface to the saddle, in eV", "methods_and_checks": [{"for": ["CF₄", "CHF₃", "CH₂F₂", "CH₃F", "COF₂", "ClF₃", "Cl₂", "FNO", "HBr", "HCOOH", "H₂", "H₂S", "MeOH", "NH₃", "PF₅", "SF₄"], "about": "Plane-wave PAW DFT on slabs in VASP 6.6.1, with no zero-point terms. A learned potential proposed the structures, r²SCAN+rVV10 converged them, and any other method is a single point on those. Where 17 saddles from the same search were set against experiments, mostly for small molecules on silicon and metals, r²SCAN+rVV10's energy from the gas was off by 0.38 eV on average (70% of their mean size), and too low in 16. Against seven measured activation energies of eliminations from silanes, halodisilanes and germanes in the gas, r²SCAN+rVV10 with zero-point terms was off by 0.18 eV on average (8%), and missed our mark on the changes between like reactions (0.28 eV off, or about 100% of their mean size). On those molecules ωB97M-V (7%) and CCSD(T) (5%) met our marks. The highest step of one atom's removal didn't predict the measured activation energies of eight whole etches of Si and SiO₂, and missed our mark. Three of those, all by halogens or their atoms, had a stage for which no path to a stable product was found, and the other five were off by 0.8 eV on average (about 80%). These checks, and any counts of repeated searches, are from calculations in our DFT code, another code. The quickest 26 of 28 steps that were searched afresh in both codes had the same sort of outcome, though in one a search found only a part of the path. Their r²SCAN+rVV10 barriers and other energies differed by a mean 0.018 eV (under 2%), and by at most 0.05 eV but for two reaction energies (0.13 and 0.28 eV), whose searches probably found different products. The other 2 weren't compared. RPBE has no dispersion term, so can put a state that dispersion binds, as it does a large adsorbed molecule, far too high. The methods' agreement is therefore also counted without it. A value “on a cluster” is a hybrid's on the slab, corrected to the named method on a cluster that is cut from it, and so isn't independent of that hybrid's."}, {"for": ["PF₃"], "about": "Plane-wave PAW DFT on slabs in VASP 6.6.1, with no zero-point terms. A learned potential proposed the structures, r²SCAN+rVV10 converged them, and any other method is a single point on those. Where 17 saddles from the same search were set against experiments, mostly for small molecules on silicon and metals, r²SCAN+rVV10's energy from the gas was off by 0.38 eV on average (70% of their mean size), and too low in 16. Against seven measured activation energies of eliminations from silanes, halodisilanes and germanes in the gas, r²SCAN+rVV10 with zero-point terms was off by 0.18 eV on average (8%), and missed our mark on the changes between like reactions (0.28 eV off, or about 100% of their mean size). On those molecules ωB97M-V (7%) and CCSD(T) (5%) met our marks. The highest step of one atom's removal didn't predict the measured activation energies of eight whole etches of Si and SiO₂, and missed our mark. Three of those, all by halogens or their atoms, had a stage for which no path to a stable product was found, and the other five were off by 0.8 eV on average (about 80%). These checks, and any counts of repeated searches, are from calculations in our DFT code, another code. The quickest 26 of 28 steps that were searched afresh in both codes had the same sort of outcome, though in one a search found only a part of the path. Their r²SCAN+rVV10 barriers and other energies differed by a mean 0.018 eV (under 2%), and by at most 0.05 eV but for two reaction energies (0.13 and 0.28 eV), whose searches probably found different products. The other 2 weren't compared. RPBE has no dispersion term, so can put a state that dispersion binds, as it does a large adsorbed molecule, far too high. The methods' agreement is therefore also counted without it."}], "members": [{"member": "CF₄", "r²SCAN+rVV10": 2.93, "HSE06-D3(BJ)": 3.3, "rev-vdW-DF2": 2.95, "RPBE": 3.66, "ωB97M-V on a cluster": 3.12}, {"member": "CHF₃", "r²SCAN+rVV10": 2.47, "HSE06-D3(BJ)": 2.82, "rev-vdW-DF2": 2.51, "RPBE": 3.4, "ωB97M-V on a cluster": 2.61}, {"member": "CH₂F₂", "r²SCAN+rVV10": 2.39, "CCSD(T) on a cluster": 2.73, "HSE06-D3(BJ)": 2.73, "rev-vdW-DF2": 2.41, "RPBE": 3.32, "ωB97M-V on a cluster": 2.54}, {"member": "CH₃F", "note": "Its own record lists a doubt. Its path starts after some of the surface's atoms have changed their bonds, whose barrier wasn't calculated.", "r²SCAN+rVV10": 2.48, "CCSD(T) on a cluster": 2.85, "HSE06-D3(BJ)": 2.82, "rev-vdW-DF2": 2.49, "RPBE": 3.44, "ωB97M-V on a cluster": 2.66}, {"member": "COF₂", "r²SCAN+rVV10": 2.17, "HSE06-D3(BJ)": 2.63, "rev-vdW-DF2": 2.29, "RPBE": 3.62, "ωB97M-V on a cluster": 2.46}, {"member": "ClF₃", "note": "Its own record lists a doubt. Its path starts after some of the surface's atoms have changed their bonds, whose barrier wasn't calculated.", "r²SCAN+rVV10": 0.69, "HSE06-D3(BJ)": 0.95, "rev-vdW-DF2": 0.76, "RPBE": 1.62, "ωB97M-V on a cluster": 0.89}, {"member": "Cl₂", "note": "Its own record lists a doubt. Its saddle is very loose, or another motion's.", "r²SCAN+rVV10": 2.93, "CCSD(T) on a cluster": 3.52, "HSE06-D3(BJ)": 3.2, "rev-vdW-DF2": 2.67, "RPBE": 2.67, "ωB97M-V on a cluster": 3.58}, {"member": "FNO", "note": "Its own record lists a doubt. Its saddle is very loose, or another motion's.", "r²SCAN+rVV10": 0.56, "CCSD(T) on a cluster": 0.61, "HSE06-D3(BJ)": 0.64, "rev-vdW-DF2": 0.63, "RPBE": 0.97, "ωB97M-V on a cluster": 0.59}, {"member": "HBr", "note": "Its own record lists a doubt. Its path starts with one bond already parted, for which no saddle was located. In its adsorbed state a proton is shared or has passed to a base.", "r²SCAN+rVV10": 1.33, "CCSD(T) on a cluster": 1.36, "HSE06-D3(BJ)": 1.33, "rev-vdW-DF2": 1.3, "RPBE": 1.23, "ωB97M-V on a cluster": 1.28}, {"member": "HCOOH", "note": "Its own record lists a doubt. Its saddle is very loose, or another motion's. Its path starts after some of the surface's atoms have changed their bonds, whose barrier wasn't calculated.", "r²SCAN+rVV10": 1.03, "CCSD(T) on a cluster": 1.16, "HSE06-D3(BJ)": 1.15, "rev-vdW-DF2": 1.07, "RPBE": 1.42, "ωB97M-V on a cluster": 1.06}, {"member": "H₂", "r²SCAN+rVV10": 2.23, "CCSD(T) on a cluster": 2.59, "HSE06-D3(BJ)": 2.29, "rev-vdW-DF2": 2.22, "RPBE": 2.67, "ωB97M-V on a cluster": 2.42}, {"member": "H₂S", "r²SCAN+rVV10": 1.82, "CCSD(T) on a cluster": 2.22, "HSE06-D3(BJ)": 1.9, "rev-vdW-DF2": 1.77, "RPBE": 2.07, "ωB97M-V on a cluster": 2.06}, {"member": "MeOH", "note": "Its own record lists a doubt. Its path starts after some of the surface's atoms have changed their bonds, whose barrier wasn't calculated.", "r²SCAN+rVV10": 1.17, "CCSD(T) on a cluster": 1.47, "HSE06-D3(BJ)": 1.36, "rev-vdW-DF2": 1.23, "RPBE": 2.01, "ωB97M-V on a cluster": 1.33}, {"member": "NH₃", "note": "Its own record lists a doubt.", "r²SCAN+rVV10": 1.59, "CCSD(T) on a cluster": 1.63, "HSE06-D3(BJ)": 1.56, "rev-vdW-DF2": 1.43, "RPBE": 1.29, "ωB97M-V on a cluster": 1.61}, {"member": "PF₃", "note": "No path was found."}, {"member": "PF₅", "r²SCAN+rVV10": 1.61, "HSE06-D3(BJ)": 2.0, "rev-vdW-DF2": 1.81, "RPBE": 3.34, "ωB97M-V on a cluster": 1.8}, {"member": "SF₄", "r²SCAN+rVV10": 0.91, "HSE06-D3(BJ)": 1.19, "rev-vdW-DF2": 0.98, "RPBE": 1.85, "ωB97M-V on a cluster": 1.08}], "agreement": {"margin": 0.03, "all methods but RPBE and ωB97M-V on a cluster and CCSD(T) on a cluster": {"on_each_member's_sign": {"agree": 16, "disagree": 0}, "on_each_pair's_order": {"agree": 113, "disagree": 3, "too_close_to_tell": 4}}, "all methods": {"on_each_member's_sign": {"agree": 16, "disagree": 0}, "on_each_pair's_order": {"agree": 94, "disagree": 22, "too_close_to_tell": 4}}, "HSE06-D3(BJ) against r²SCAN+rVV10": {"on_each_member's_sign": {"agree": 16, "disagree": 0}, "on_each_pair's_order": {"agree": 113, "disagree": 3, "too_close_to_tell": 4}, "mean_difference": 0.222, "mean_absolute_difference_as_percent_of_the_mean_size": 12.8, "mean_absolute_difference_in_changes_between_members_as_percent_of_their_mean_size": 19.5}, "rev-vdW-DF2 against r²SCAN+rVV10": {"on_each_member's_sign": {"agree": 16, "disagree": 0}, "on_each_pair's_order": {"agree": 115, "disagree": 2, "too_close_to_tell": 3}, "mean_difference": 0.0131, "mean_absolute_difference_as_percent_of_the_mean_size": 4.3, "mean_absolute_difference_in_changes_between_members_as_percent_of_their_mean_size": 12.4}, "RPBE against r²SCAN+rVV10": {"on_each_member's_sign": {"agree": 16, "disagree": 0}, "on_each_pair's_order": {"agree": 94, "disagree": 21, "too_close_to_tell": 5}, "mean_difference": 0.642, "mean_absolute_difference_as_percent_of_the_mean_size": 40.9, "mean_absolute_difference_in_changes_between_members_as_percent_of_their_mean_size": 71.4}, "ωB97M-V on a cluster against r²SCAN+rVV10": {"on_each_member's_sign": {"agree": 16, "disagree": 0}, "on_each_pair's_order": {"agree": 114, "disagree": 2, "too_close_to_tell": 4}, "mean_difference": 0.174, "mean_absolute_difference_as_percent_of_the_mean_size": 10.2, "mean_absolute_difference_in_changes_between_members_as_percent_of_their_mean_size": 16.8}, "CCSD(T) on a cluster against r²SCAN+rVV10": {"on_each_member's_sign": {"agree": 10, "disagree": 0}, "on_each_pair's_order": {"agree": 44, "disagree": 1}, "mean_difference": 0.261, "mean_absolute_difference_as_percent_of_the_mean_size": 14.9, "mean_absolute_difference_in_changes_between_members_as_percent_of_their_mean_size": 24.4}}}, {"quantity": "the largest rise on the whole way from the reactants to the products, any desorption included, in eV", "methods_and_checks": [{"for": ["CF₄", "CHF₃", "CH₂F₂", "CH₃F", "COF₂", "ClF₃", "Cl₂", "FNO", "HBr", "HCOOH", "H₂", "H₂S", "MeOH", "NH₃", "PF₅", "SF₄"], "about": "Plane-wave PAW DFT on slabs in VASP 6.6.1, with no zero-point terms. A learned potential proposed the structures, r²SCAN+rVV10 converged them, and any other method is a single point on those. Where 17 saddles from the same search were set against experiments, mostly for small molecules on silicon and metals, r²SCAN+rVV10's energy from the gas was off by 0.38 eV on average (70% of their mean size), and too low in 16. Against seven measured activation energies of eliminations from silanes, halodisilanes and germanes in the gas, r²SCAN+rVV10 with zero-point terms was off by 0.18 eV on average (8%), and missed our mark on the changes between like reactions (0.28 eV off, or about 100% of their mean size). On those molecules ωB97M-V (7%) and CCSD(T) (5%) met our marks. The highest step of one atom's removal didn't predict the measured activation energies of eight whole etches of Si and SiO₂, and missed our mark. Three of those, all by halogens or their atoms, had a stage for which no path to a stable product was found, and the other five were off by 0.8 eV on average (about 80%). These checks, and any counts of repeated searches, are from calculations in our DFT code, another code. The quickest 26 of 28 steps that were searched afresh in both codes had the same sort of outcome, though in one a search found only a part of the path. Their r²SCAN+rVV10 barriers and other energies differed by a mean 0.018 eV (under 2%), and by at most 0.05 eV but for two reaction energies (0.13 and 0.28 eV), whose searches probably found different products. The other 2 weren't compared. RPBE has no dispersion term, so can put a state that dispersion binds, as it does a large adsorbed molecule, far too high. The methods' agreement is therefore also counted without it. A value “on a cluster” is a hybrid's on the slab, corrected to the named method on a cluster that is cut from it, and so isn't independent of that hybrid's."}, {"for": ["PF₃"], "about": "Plane-wave PAW DFT on slabs in VASP 6.6.1, with no zero-point terms. A learned potential proposed the structures, r²SCAN+rVV10 converged them, and any other method is a single point on those. Where 17 saddles from the same search were set against experiments, mostly for small molecules on silicon and metals, r²SCAN+rVV10's energy from the gas was off by 0.38 eV on average (70% of their mean size), and too low in 16. Against seven measured activation energies of eliminations from silanes, halodisilanes and germanes in the gas, r²SCAN+rVV10 with zero-point terms was off by 0.18 eV on average (8%), and missed our mark on the changes between like reactions (0.28 eV off, or about 100% of their mean size). On those molecules ωB97M-V (7%) and CCSD(T) (5%) met our marks. The highest step of one atom's removal didn't predict the measured activation energies of eight whole etches of Si and SiO₂, and missed our mark. Three of those, all by halogens or their atoms, had a stage for which no path to a stable product was found, and the other five were off by 0.8 eV on average (about 80%). These checks, and any counts of repeated searches, are from calculations in our DFT code, another code. The quickest 26 of 28 steps that were searched afresh in both codes had the same sort of outcome, though in one a search found only a part of the path. Their r²SCAN+rVV10 barriers and other energies differed by a mean 0.018 eV (under 2%), and by at most 0.05 eV but for two reaction energies (0.13 and 0.28 eV), whose searches probably found different products. The other 2 weren't compared. RPBE has no dispersion term, so can put a state that dispersion binds, as it does a large adsorbed molecule, far too high. The methods' agreement is therefore also counted without it."}], "members": [{"member": "CF₄", "r²SCAN+rVV10": 2.93, "HSE06-D3(BJ)": 3.3, "rev-vdW-DF2": 2.95, "RPBE": 3.92, "ωB97M-V on a cluster": 3.12}, {"member": "CHF₃", "r²SCAN+rVV10": 2.47, "HSE06-D3(BJ)": 2.82, "rev-vdW-DF2": 2.51, "RPBE": 3.45, "ωB97M-V on a cluster": 2.61}, {"member": "CH₂F₂", "r²SCAN+rVV10": 2.39, "CCSD(T) on a cluster": 2.73, "HSE06-D3(BJ)": 2.73, "rev-vdW-DF2": 2.41, "RPBE": 3.32, "ωB97M-V on a cluster": 2.54}, {"member": "CH₃F", "note": "Its own record lists a doubt. Its path starts after some of the surface's atoms have changed their bonds, whose barrier wasn't calculated.", "r²SCAN+rVV10": 2.48, "CCSD(T) on a cluster": 2.85, "HSE06-D3(BJ)": 2.82, "rev-vdW-DF2": 2.49, "RPBE": 3.44, "ωB97M-V on a cluster": 2.66}, {"member": "COF₂", "r²SCAN+rVV10": 2.17, "HSE06-D3(BJ)": 2.63, "rev-vdW-DF2": 2.29, "RPBE": 3.71, "ωB97M-V on a cluster": 2.46}, {"member": "ClF₃", "note": "Its own record lists a doubt. Its path starts after some of the surface's atoms have changed their bonds, whose barrier wasn't calculated.", "r²SCAN+rVV10": 0.69, "HSE06-D3(BJ)": 0.95, "rev-vdW-DF2": 0.76, "RPBE": 1.75, "ωB97M-V on a cluster": 0.89}, {"member": "Cl₂", "note": "Its own record lists a doubt. Its saddle is very loose, or another motion's.", "r²SCAN+rVV10": 2.93, "CCSD(T) on a cluster": 3.52, "HSE06-D3(BJ)": 3.2, "rev-vdW-DF2": 2.67, "RPBE": 2.75, "ωB97M-V on a cluster": 3.58}, {"member": "FNO", "note": "Its own record lists a doubt. Its saddle is very loose, or another motion's.", "r²SCAN+rVV10": 0.56, "CCSD(T) on a cluster": 0.61, "HSE06-D3(BJ)": 0.64, "rev-vdW-DF2": 0.63, "RPBE": 0.97, "ωB97M-V on a cluster": 0.59}, {"member": "HBr", "note": "Its own record lists a doubt. Its path starts with one bond already parted, for which no saddle was located. In its adsorbed state a proton is shared or has passed to a base.", "r²SCAN+rVV10": 1.33, "CCSD(T) on a cluster": 1.36, "HSE06-D3(BJ)": 1.33, "rev-vdW-DF2": 1.3, "RPBE": 1.44, "ωB97M-V on a cluster": 1.28}, {"member": "HCOOH", "note": "Its own record lists a doubt. Its path starts after some of the surface's atoms have changed their bonds, whose barrier wasn't calculated.", "r²SCAN+rVV10": 1.32, "CCSD(T) on a cluster": 1.3, "HSE06-D3(BJ)": 1.33, "rev-vdW-DF2": 1.2, "RPBE": 1.42, "ωB97M-V on a cluster": 1.3}, {"member": "H₂", "r²SCAN+rVV10": 2.23, "CCSD(T) on a cluster": 2.59, "HSE06-D3(BJ)": 2.29, "rev-vdW-DF2": 2.22, "RPBE": 2.77, "ωB97M-V on a cluster": 2.42}, {"member": "H₂S", "r²SCAN+rVV10": 1.82, "CCSD(T) on a cluster": 2.22, "HSE06-D3(BJ)": 1.9, "rev-vdW-DF2": 1.77, "RPBE": 2.07, "ωB97M-V on a cluster": 2.06}, {"member": "MeOH", "note": "Its own record lists a doubt. Its path starts after some of the surface's atoms have changed their bonds, whose barrier wasn't calculated.", "r²SCAN+rVV10": 1.17, "CCSD(T) on a cluster": 1.47, "HSE06-D3(BJ)": 1.36, "rev-vdW-DF2": 1.23, "RPBE": 2.01, "ωB97M-V on a cluster": 1.33}, {"member": "NH₃", "note": "Its own record lists a doubt.", "r²SCAN+rVV10": 1.63, "CCSD(T) on a cluster": 1.63, "HSE06-D3(BJ)": 1.56, "rev-vdW-DF2": 1.48, "RPBE": 1.29, "ωB97M-V on a cluster": 1.61}, {"member": "PF₃", "note": "No path was found."}, {"member": "PF₅", "r²SCAN+rVV10": 1.61, "HSE06-D3(BJ)": 2.0, "rev-vdW-DF2": 1.81, "RPBE": 3.56, "ωB97M-V on a cluster": 1.8}, {"member": "SF₄", "r²SCAN+rVV10": 0.91, "HSE06-D3(BJ)": 1.19, "rev-vdW-DF2": 0.98, "RPBE": 1.85, "ωB97M-V on a cluster": 1.08}], "agreement": {"margin": 0.03, "all methods but RPBE and ωB97M-V on a cluster and CCSD(T) on a cluster": {"on_each_member's_sign": {"agree": 16, "disagree": 0}, "on_each_pair's_order": {"agree": 112, "disagree": 2, "too_close_to_tell": 6}}, "all methods": {"on_each_member's_sign": {"agree": 16, "disagree": 0}, "on_each_pair's_order": {"agree": 90, "disagree": 26, "too_close_to_tell": 4}}, "HSE06-D3(BJ) against r²SCAN+rVV10": {"on_each_member's_sign": {"agree": 16, "disagree": 0}, "on_each_pair's_order": {"agree": 112, "disagree": 2, "too_close_to_tell": 6}, "mean_difference": 0.213, "mean_absolute_difference_as_percent_of_the_mean_size": 12.4, "mean_absolute_difference_in_changes_between_members_as_percent_of_their_mean_size": 21.4}, "rev-vdW-DF2 against r²SCAN+rVV10": {"on_each_member's_sign": {"agree": 16, "disagree": 0}, "on_each_pair's_order": {"agree": 113, "disagree": 2, "too_close_to_tell": 5}, "mean_difference": 0.00375, "mean_absolute_difference_as_percent_of_the_mean_size": 4.5, "mean_absolute_difference_in_changes_between_members_as_percent_of_their_mean_size": 13.7}, "RPBE against r²SCAN+rVV10": {"on_each_member's_sign": {"agree": 16, "disagree": 0}, "on_each_pair's_order": {"agree": 90, "disagree": 25, "too_close_to_tell": 5}, "mean_difference": 0.692, "mean_absolute_difference_as_percent_of_the_mean_size": 42.3, "mean_absolute_difference_in_changes_between_members_as_percent_of_their_mean_size": 78.5}, "ωB97M-V on a cluster against r²SCAN+rVV10": {"on_each_member's_sign": {"agree": 16, "disagree": 0}, "on_each_pair's_order": {"agree": 113, "disagree": 2, "too_close_to_tell": 5}, "mean_difference": 0.168, "mean_absolute_difference_as_percent_of_the_mean_size": 10.0, "mean_absolute_difference_in_changes_between_members_as_percent_of_their_mean_size": 18.2}, "CCSD(T) on a cluster against r²SCAN+rVV10": {"on_each_member's_sign": {"agree": 10, "disagree": 0}, "on_each_pair's_order": {"agree": 42, "disagree": 2, "too_close_to_tell": 1}, "mean_difference": 0.242, "mean_absolute_difference_as_percent_of_the_mean_size": 13.8, "mean_absolute_difference_in_changes_between_members_as_percent_of_their_mean_size": 28.3}}}, {"quantity": "the saddle's energy from the gas, in eV", "methods_and_checks": [{"for": ["CF₄", "CHF₃", "CH₂F₂", "CH₃F", "COF₂", "ClF₃", "Cl₂", "FNO", "HBr", "HCOOH", "H₂", "H₂S", "MeOH", "NH₃", "PF₅", "SF₄"], "about": "Plane-wave PAW DFT on slabs in VASP 6.6.1, with no zero-point terms. A learned potential proposed the structures, r²SCAN+rVV10 converged them, and any other method is a single point on those. Where 17 saddles from the same search were set against experiments, mostly for small molecules on silicon and metals, r²SCAN+rVV10's energy from the gas was off by 0.38 eV on average (70% of their mean size), and too low in 16. Against seven measured activation energies of eliminations from silanes, halodisilanes and germanes in the gas, r²SCAN+rVV10 with zero-point terms was off by 0.18 eV on average (8%), and missed our mark on the changes between like reactions (0.28 eV off, or about 100% of their mean size). On those molecules ωB97M-V (7%) and CCSD(T) (5%) met our marks. The highest step of one atom's removal didn't predict the measured activation energies of eight whole etches of Si and SiO₂, and missed our mark. Three of those, all by halogens or their atoms, had a stage for which no path to a stable product was found, and the other five were off by 0.8 eV on average (about 80%). These checks, and any counts of repeated searches, are from calculations in our DFT code, another code. The quickest 26 of 28 steps that were searched afresh in both codes had the same sort of outcome, though in one a search found only a part of the path. Their r²SCAN+rVV10 barriers and other energies differed by a mean 0.018 eV (under 2%), and by at most 0.05 eV but for two reaction energies (0.13 and 0.28 eV), whose searches probably found different products. The other 2 weren't compared. RPBE has no dispersion term, so can put a state that dispersion binds, as it does a large adsorbed molecule, far too high. The methods' agreement is therefore also counted without it. A value “on a cluster” is a hybrid's on the slab, corrected to the named method on a cluster that is cut from it, and so isn't independent of that hybrid's."}, {"for": ["PF₃"], "about": "Plane-wave PAW DFT on slabs in VASP 6.6.1, with no zero-point terms. A learned potential proposed the structures, r²SCAN+rVV10 converged them, and any other method is a single point on those. Where 17 saddles from the same search were set against experiments, mostly for small molecules on silicon and metals, r²SCAN+rVV10's energy from the gas was off by 0.38 eV on average (70% of their mean size), and too low in 16. Against seven measured activation energies of eliminations from silanes, halodisilanes and germanes in the gas, r²SCAN+rVV10 with zero-point terms was off by 0.18 eV on average (8%), and missed our mark on the changes between like reactions (0.28 eV off, or about 100% of their mean size). On those molecules ωB97M-V (7%) and CCSD(T) (5%) met our marks. The highest step of one atom's removal didn't predict the measured activation energies of eight whole etches of Si and SiO₂, and missed our mark. Three of those, all by halogens or their atoms, had a stage for which no path to a stable product was found, and the other five were off by 0.8 eV on average (about 80%). These checks, and any counts of repeated searches, are from calculations in our DFT code, another code. The quickest 26 of 28 steps that were searched afresh in both codes had the same sort of outcome, though in one a search found only a part of the path. Their r²SCAN+rVV10 barriers and other energies differed by a mean 0.018 eV (under 2%), and by at most 0.05 eV but for two reaction energies (0.13 and 0.28 eV), whose searches probably found different products. The other 2 weren't compared. RPBE has no dispersion term, so can put a state that dispersion binds, as it does a large adsorbed molecule, far too high. The methods' agreement is therefore also counted without it."}], "members": [{"member": "CF₄", "r²SCAN+rVV10": 2.68, "HSE06-D3(BJ)": 3.16, "rev-vdW-DF2": 2.8, "RPBE": 3.92, "ωB97M-V on a cluster": 2.94}, {"member": "CHF₃", "r²SCAN+rVV10": 2.09, "HSE06-D3(BJ)": 2.52, "rev-vdW-DF2": 2.19, "RPBE": 3.45, "ωB97M-V on a cluster": 2.33}, {"member": "CH₂F₂", "r²SCAN+rVV10": 1.95, "CCSD(T) on a cluster": 2.39, "HSE06-D3(BJ)": 2.39, "rev-vdW-DF2": 2.05, "RPBE": 3.35, "ωB97M-V on a cluster": 2.21}, {"member": "CH₃F", "note": "Its own record lists a doubt. Its path starts after some of the surface's atoms have changed their bonds, whose barrier wasn't calculated.", "r²SCAN+rVV10": 2.07, "CCSD(T) on a cluster": 2.51, "HSE06-D3(BJ)": 2.49, "rev-vdW-DF2": 2.15, "RPBE": 3.44, "ωB97M-V on a cluster": 2.31}, {"member": "COF₂", "r²SCAN+rVV10": 1.77, "HSE06-D3(BJ)": 2.31, "rev-vdW-DF2": 1.98, "RPBE": 3.71, "ωB97M-V on a cluster": 2.15}, {"member": "ClF₃", "note": "Its own record lists a doubt. Its path starts after some of the surface's atoms have changed their bonds, whose barrier wasn't calculated.", "r²SCAN+rVV10": 0.13, "HSE06-D3(BJ)": 0.58, "rev-vdW-DF2": 0.26, "RPBE": 1.75, "ωB97M-V on a cluster": 0.52}, {"member": "Cl₂", "note": "Its own record lists a doubt. Its saddle is very loose, or another motion's.", "r²SCAN+rVV10": 2.51, "CCSD(T) on a cluster": 3.15, "HSE06-D3(BJ)": 2.83, "rev-vdW-DF2": 2.28, "RPBE": 2.75, "ωB97M-V on a cluster": 3.21}, {"member": "FNO", "note": "Its own record lists a doubt. Its saddle is very loose, or another motion's.", "r²SCAN+rVV10": -0.01, "CCSD(T) on a cluster": 0.15, "HSE06-D3(BJ)": 0.21, "rev-vdW-DF2": 0.13, "RPBE": 0.89, "ωB97M-V on a cluster": 0.17}, {"member": "HBr", "note": "Its own record lists a doubt. Its path starts with one bond already parted, for which no saddle was located. In its adsorbed state a proton is shared or has passed to a base.", "r²SCAN+rVV10": 0.91, "CCSD(T) on a cluster": 1.17, "HSE06-D3(BJ)": 0.94, "rev-vdW-DF2": 0.92, "RPBE": 1.44, "ωB97M-V on a cluster": 1.03}, {"member": "HCOOH", "note": "Its own record lists a doubt. Its saddle is very loose, or another motion's. Its path starts after some of the surface's atoms have changed their bonds, whose barrier wasn't calculated.", "r²SCAN+rVV10": 0.26, "CCSD(T) on a cluster": 0.44, "HSE06-D3(BJ)": 0.43, "rev-vdW-DF2": 0.37, "RPBE": 1.32, "ωB97M-V on a cluster": 0.35}, {"member": "H₂", "r²SCAN+rVV10": 2.16, "CCSD(T) on a cluster": 2.51, "HSE06-D3(BJ)": 2.21, "rev-vdW-DF2": 2.18, "RPBE": 2.77, "ωB97M-V on a cluster": 2.34}, {"member": "H₂S", "r²SCAN+rVV10": 1.34, "CCSD(T) on a cluster": 1.74, "HSE06-D3(BJ)": 1.41, "rev-vdW-DF2": 1.29, "RPBE": 1.9, "ωB97M-V on a cluster": 1.57}, {"member": "MeOH", "note": "Its own record lists a doubt. Its path starts after some of the surface's atoms have changed their bonds, whose barrier wasn't calculated.", "r²SCAN+rVV10": 0.4, "CCSD(T) on a cluster": 0.73, "HSE06-D3(BJ)": 0.62, "rev-vdW-DF2": 0.5, "RPBE": 1.7, "ωB97M-V on a cluster": 0.59}, {"member": "NH₃", "note": "Its own record lists a doubt.", "r²SCAN+rVV10": 0.62, "CCSD(T) on a cluster": 0.85, "HSE06-D3(BJ)": 0.7, "rev-vdW-DF2": 0.52, "RPBE": 0.99, "ωB97M-V on a cluster": 0.74}, {"member": "PF₃", "note": "No path was found."}, {"member": "PF₅", "r²SCAN+rVV10": 1.23, "HSE06-D3(BJ)": 1.66, "rev-vdW-DF2": 1.55, "RPBE": 3.56, "ωB97M-V on a cluster": 1.46}, {"member": "SF₄", "r²SCAN+rVV10": 0.36, "HSE06-D3(BJ)": 0.71, "rev-vdW-DF2": 0.5, "RPBE": 1.87, "ωB97M-V on a cluster": 0.59}], "agreement": {"margin": 0.03, "all methods but RPBE and ωB97M-V on a cluster and CCSD(T) on a cluster": {"on_each_member's_sign": {"agree": 15, "disagree": 0, "too_close_to_tell": 1}, "on_each_pair's_order": {"agree": 110, "disagree": 7, "too_close_to_tell": 3}}, "all methods": {"on_each_member's_sign": {"agree": 15, "disagree": 0, "too_close_to_tell": 1}, "on_each_pair's_order": {"agree": 89, "disagree": 28, "too_close_to_tell": 3}}, "HSE06-D3(BJ) against r²SCAN+rVV10": {"on_each_member's_sign": {"agree": 15, "disagree": 0, "too_close_to_tell": 1}, "on_each_pair's_order": {"agree": 111, "disagree": 7, "too_close_to_tell": 2}, "mean_difference": 0.294, "mean_absolute_difference_as_percent_of_the_mean_size": 22.9, "mean_absolute_difference_in_changes_between_members_as_percent_of_their_mean_size": 18.8}, "rev-vdW-DF2 against r²SCAN+rVV10": {"on_each_member's_sign": {"agree": 15, "disagree": 0, "too_close_to_tell": 1}, "on_each_pair's_order": {"agree": 113, "disagree": 1, "too_close_to_tell": 6}, "mean_difference": 0.075, "mean_absolute_difference_as_percent_of_the_mean_size": 9.6, "mean_absolute_difference_in_changes_between_members_as_percent_of_their_mean_size": 12.8}, "RPBE against r²SCAN+rVV10": {"on_each_member's_sign": {"agree": 15, "disagree": 0, "too_close_to_tell": 1}, "on_each_pair's_order": {"agree": 90, "disagree": 27, "too_close_to_tell": 3}, "mean_difference": 1.15, "mean_absolute_difference_as_percent_of_the_mean_size": 89.5, "mean_absolute_difference_in_changes_between_members_as_percent_of_their_mean_size": 63.0}, "ωB97M-V on a cluster against r²SCAN+rVV10": {"on_each_member's_sign": {"agree": 15, "disagree": 0, "too_close_to_tell": 1}, "on_each_pair's_order": {"agree": 114, "disagree": 2, "too_close_to_tell": 4}, "mean_difference": 0.253, "mean_absolute_difference_as_percent_of_the_mean_size": 19.7, "mean_absolute_difference_in_changes_between_members_as_percent_of_their_mean_size": 13.3}, "CCSD(T) on a cluster against r²SCAN+rVV10": {"on_each_member's_sign": {"agree": 9, "disagree": 0, "too_close_to_tell": 1}, "on_each_pair's_order": {"agree": 44, "disagree": 0, "too_close_to_tell": 1}, "mean_difference": 0.343, "mean_absolute_difference_as_percent_of_the_mean_size": 28.0, "mean_absolute_difference_in_changes_between_members_as_percent_of_their_mean_size": 15.7}}}, {"quantity": "the adsorption energy, in eV"}, {"quantity": "the reaction energy, in eV", "methods_and_checks": [{"for": ["CF₄", "CHF₃", "CH₂F₂", "CH₃F", "COF₂", "ClF₃", "Cl₂", "FNO", "HBr", "HCOOH", "H₂", "H₂S", "MeOH", "NH₃", "PF₅", "SF₄"], "about": "Plane-wave PAW DFT on slabs in VASP 6.6.1, with no zero-point terms. A learned potential proposed the structures, r²SCAN+rVV10 converged them, and any other method is a single point on those. Where 17 saddles from the same search were set against experiments, mostly for small molecules on silicon and metals, r²SCAN+rVV10's energy from the gas was off by 0.38 eV on average (70% of their mean size), and too low in 16. Against seven measured activation energies of eliminations from silanes, halodisilanes and germanes in the gas, r²SCAN+rVV10 with zero-point terms was off by 0.18 eV on average (8%), and missed our mark on the changes between like reactions (0.28 eV off, or about 100% of their mean size). On those molecules ωB97M-V (7%) and CCSD(T) (5%) met our marks. The highest step of one atom's removal didn't predict the measured activation energies of eight whole etches of Si and SiO₂, and missed our mark. Three of those, all by halogens or their atoms, had a stage for which no path to a stable product was found, and the other five were off by 0.8 eV on average (about 80%). These checks, and any counts of repeated searches, are from calculations in our DFT code, another code. The quickest 26 of 28 steps that were searched afresh in both codes had the same sort of outcome, though in one a search found only a part of the path. Their r²SCAN+rVV10 barriers and other energies differed by a mean 0.018 eV (under 2%), and by at most 0.05 eV but for two reaction energies (0.13 and 0.28 eV), whose searches probably found different products. The other 2 weren't compared. RPBE has no dispersion term, so can put a state that dispersion binds, as it does a large adsorbed molecule, far too high. The methods' agreement is therefore also counted without it. A value “on a cluster” is a hybrid's on the slab, corrected to the named method on a cluster that is cut from it, and so isn't independent of that hybrid's."}, {"for": ["PF₃"], "about": "Plane-wave PAW DFT on slabs in VASP 6.6.1, with no zero-point terms. A learned potential proposed the structures, r²SCAN+rVV10 converged them, and any other method is a single point on those. Where 17 saddles from the same search were set against experiments, mostly for small molecules on silicon and metals, r²SCAN+rVV10's energy from the gas was off by 0.38 eV on average (70% of their mean size), and too low in 16. Against seven measured activation energies of eliminations from silanes, halodisilanes and germanes in the gas, r²SCAN+rVV10 with zero-point terms was off by 0.18 eV on average (8%), and missed our mark on the changes between like reactions (0.28 eV off, or about 100% of their mean size). On those molecules ωB97M-V (7%) and CCSD(T) (5%) met our marks. The highest step of one atom's removal didn't predict the measured activation energies of eight whole etches of Si and SiO₂, and missed our mark. Three of those, all by halogens or their atoms, had a stage for which no path to a stable product was found, and the other five were off by 0.8 eV on average (about 80%). These checks, and any counts of repeated searches, are from calculations in our DFT code, another code. The quickest 26 of 28 steps that were searched afresh in both codes had the same sort of outcome, though in one a search found only a part of the path. Their r²SCAN+rVV10 barriers and other energies differed by a mean 0.018 eV (under 2%), and by at most 0.05 eV but for two reaction energies (0.13 and 0.28 eV), whose searches probably found different products. The other 2 weren't compared. RPBE has no dispersion term, so can put a state that dispersion binds, as it does a large adsorbed molecule, far too high. The methods' agreement is therefore also counted without it."}], "members": [{"member": "CF₄", "r²SCAN+rVV10": -0.06, "HSE06-D3(BJ)": 0.07, "rev-vdW-DF2": -0.1, "RPBE": -0.2, "ωB97M-V on a cluster": 0.03}, {"member": "CHF₃", "note": "It's to the lowest product found. The path's own is -0.03 eV in r²SCAN+rVV10.", "r²SCAN+rVV10": -0.09, "HSE06-D3(BJ)": 0.01, "rev-vdW-DF2": -0.12, "RPBE": -0.18}, {"member": "CH₂F₂", "note": "It's to the lowest product found. The path's own is -0.02 eV in r²SCAN+rVV10.", "r²SCAN+rVV10": -0.12, "HSE06-D3(BJ)": -0.05, "rev-vdW-DF2": -0.18, "RPBE": -0.29}, {"member": "CH₃F", "note": "Its own record lists a doubt. Its path starts after some of the surface's atoms have changed their bonds, whose barrier wasn't calculated.", "r²SCAN+rVV10": -0.19, "CCSD(T) on a cluster": -0.17, "HSE06-D3(BJ)": -0.13, "rev-vdW-DF2": -0.25, "RPBE": -0.4, "ωB97M-V on a cluster": -0.13}, {"member": "COF₂", "note": "It's to the lowest product found. The path's own is -0.31 eV in r²SCAN+rVV10.", "r²SCAN+rVV10": -0.4, "HSE06-D3(BJ)": -0.32, "rev-vdW-DF2": -0.4, "RPBE": -0.52}, {"member": "ClF₃", "note": "Its own record lists a doubt. Its path starts after some of the surface's atoms have changed their bonds, whose barrier wasn't calculated. It's to the lowest product found. The path's own is -0.13 eV in r²SCAN+rVV10.", "r²SCAN+rVV10": -0.57, "HSE06-D3(BJ)": -0.47, "rev-vdW-DF2": -0.54, "RPBE": -0.5}, {"member": "Cl₂", "note": "Its own record lists a doubt.", "r²SCAN+rVV10": 1.37, "CCSD(T) on a cluster": 1.49, "HSE06-D3(BJ)": 1.42, "rev-vdW-DF2": 1.27, "RPBE": 1.07, "ωB97M-V on a cluster": 1.43}, {"member": "FNO", "note": "Its own record lists a doubt.", "r²SCAN+rVV10": -0.07, "CCSD(T) on a cluster": -0.01, "HSE06-D3(BJ)": 0.04, "rev-vdW-DF2": -0.09, "RPBE": -0.21, "ωB97M-V on a cluster": 0.09}, {"member": "HBr", "note": "Its own record lists a doubt. In its adsorbed state a proton is shared or has passed to a base.", "r²SCAN+rVV10": 0.46, "CCSD(T) on a cluster": 0.58, "HSE06-D3(BJ)": 0.45, "rev-vdW-DF2": 0.37, "RPBE": 0.03, "ωB97M-V on a cluster": 0.52}, {"member": "HCOOH", "note": "Its own record lists a doubt. Its path starts after some of the surface's atoms have changed their bonds, whose barrier wasn't calculated. It's to the lowest product found. The path's own is +0.54 eV in r²SCAN+rVV10.", "r²SCAN+rVV10": 0.45, "HSE06-D3(BJ)": 0.52, "rev-vdW-DF2": 0.41, "RPBE": 0.16}, {"member": "H₂", "r²SCAN+rVV10": 1.21, "CCSD(T) on a cluster": 1.24, "HSE06-D3(BJ)": 1.11, "rev-vdW-DF2": 1.05, "RPBE": 0.64, "ωB97M-V on a cluster": 1.2}, {"member": "H₂S", "note": "It's to the lowest product found. The path's own is +0.82 eV in r²SCAN+rVV10.", "r²SCAN+rVV10": 0.74, "HSE06-D3(BJ)": 0.72, "rev-vdW-DF2": 0.63, "RPBE": 0.28}, {"member": "MeOH", "note": "Its own record lists a doubt. Its path starts after some of the surface's atoms have changed their bonds, whose barrier wasn't calculated. It's to the lowest product found. The path's own is +0.22 eV in r²SCAN+rVV10.", "r²SCAN+rVV10": 0.13, "HSE06-D3(BJ)": 0.19, "rev-vdW-DF2": 0.08, "RPBE": -0.16}, {"member": "NH₃", "note": "Its own record lists a doubt. It's to the lowest product found. The path's own is +0.66 eV in r²SCAN+rVV10.", "r²SCAN+rVV10": 0.58, "HSE06-D3(BJ)": 0.57, "rev-vdW-DF2": 0.5, "RPBE": 0.21}, {"member": "PF₃", "r²SCAN+rVV10": 0.06, "HSE06-D3(BJ)": 0.08, "rev-vdW-DF2": 0.04, "RPBE": 0.03}, {"member": "PF₅", "r²SCAN+rVV10": -0.17, "HSE06-D3(BJ)": -0.14, "rev-vdW-DF2": -0.19, "RPBE": -0.08, "ωB97M-V on a cluster": -0.15}, {"member": "SF₄", "note": "It's to the lowest product found. The path's own is +0.17 eV in r²SCAN+rVV10.", "r²SCAN+rVV10": -0.31, "HSE06-D3(BJ)": -0.23, "rev-vdW-DF2": -0.28, "RPBE": -0.16}], "agreement": {"margin": 0.03, "all methods but RPBE and ωB97M-V on a cluster and CCSD(T) on a cluster": {"on_each_member's_sign": {"agree": 14, "disagree": 2, "too_close_to_tell": 1}, "on_each_pair's_order": {"agree": 127, "disagree": 0, "too_close_to_tell": 9}}, "all methods": {"on_each_member's_sign": {"agree": 11, "disagree": 3, "too_close_to_tell": 3}, "on_each_pair's_order": {"agree": 114, "disagree": 10, "too_close_to_tell": 12}}, "HSE06-D3(BJ) against r²SCAN+rVV10": {"on_each_member's_sign": {"agree": 14, "disagree": 2, "too_close_to_tell": 1}, "on_each_pair's_order": {"agree": 129, "disagree": 0, "too_close_to_tell": 7}, "mean_difference": 0.0482, "mean_absolute_difference_as_percent_of_the_mean_size": 15.8, "mean_absolute_difference_in_changes_between_members_as_percent_of_their_mean_size": 10.5}, "rev-vdW-DF2 against r²SCAN+rVV10": {"on_each_member's_sign": {"agree": 17, "disagree": 0}, "on_each_pair's_order": {"agree": 128, "disagree": 0, "too_close_to_tell": 8}, "mean_difference": -0.0482, "mean_absolute_difference_as_percent_of_the_mean_size": 13.5, "mean_absolute_difference_in_changes_between_members_as_percent_of_their_mean_size": 9.3}, "RPBE against r²SCAN+rVV10": {"on_each_member's_sign": {"agree": 14, "disagree": 1, "too_close_to_tell": 2}, "on_each_pair's_order": {"agree": 115, "disagree": 10, "too_close_to_tell": 11}, "mean_difference": -0.194, "mean_absolute_difference_as_percent_of_the_mean_size": 56.2, "mean_absolute_difference_in_changes_between_members_as_percent_of_their_mean_size": 38.4}, "ωB97M-V on a cluster against r²SCAN+rVV10": {"on_each_member's_sign": {"agree": 5, "disagree": 1, "too_close_to_tell": 1}, "on_each_pair's_order": {"agree": 19, "disagree": 0, "too_close_to_tell": 2}, "mean_difference": 0.0629, "mean_absolute_difference_as_percent_of_the_mean_size": 13.0, "mean_absolute_difference_in_changes_between_members_as_percent_of_their_mean_size": 8.2}, "CCSD(T) on a cluster against r²SCAN+rVV10": {"on_each_member's_sign": {"agree": 4, "disagree": 0, "too_close_to_tell": 1}, "on_each_pair's_order": {"agree": 10, "disagree": 0}, "mean_difference": 0.07, "mean_absolute_difference_as_percent_of_the_mean_size": 10.6, "mean_absolute_difference_in_changes_between_members_as_percent_of_their_mean_size": 6.6}}}]}